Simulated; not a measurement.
{"formula": "Ni3Au2Ga2", "space_group": "R-3m", "property": "Bader charges", "method": {"name": "r²SCAN, with Bader's analysis of the density", "program": "our DFT code", "known_error": "In our tests on over 100 crystals, our DFT code's and VASP's mean charges of an element differed by 0.01 e in the median, and by about 0.3 e at most, in perchlorates, where our DFT code's match a calculation with all the electrons."}, "notes": ["Sites are numbered by element in the order of the structure's list, and are given only where an element's atoms differ by 0.05 e or more.", "A Bader charge is not an oxidation state: in a salt it's usually smaller, and in an alloy it also counts how the atoms share the space.", "Our own script averages the atoms' charges, and gives any maximum of the density on a bond between two like atoms of a non-metal or metalloid to those atoms.", "Electrons between the atoms, as in an electride, count as an atom's unless the density has a maximum there.", "The values leave out spin–orbit coupling."], "values": {"mean_charges_e": {"Ni": -0.08, "Au": -0.37, "Ga": 0.49}, "charges_of_unlike_sites_e": {"Ni1": -0.01, "Ni2": -0.12}, "mean_basin_volumes_Å3": {"Ni": 11.4, "Au": 19.5, "Ga": 12.1}}, "structure": {"cell": {"a": 4.081, "c": 20.245}, "sites": [["Ni", "3a", 0, 0, 0], ["Ni", "6c", 0, 0, 0.2665], ["Au", "6c", 0, 0, 0.1294], ["Ga", "6c", 0, 0, 0.3872]], "relaxed_in": "r²SCAN", "starting_structure": "a calculated one from the Alexandria database"}, "ground_state": {"method": "r²SCAN", "program": "our DFT code", "energy_above_hull_meV_per_atom": 81, "magnetic_order": "none"}, "run_times": {"this_property": ["Our DFT code, r²SCAN single point with Bader charges (7 atoms, 864 k-points): 22 s on 4 vCPUs (AMD EPYC)."]}}